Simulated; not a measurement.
{"formula": "ScInO3", "space_group": "R-3", "property": "vacancy", "of": {"defect": "In vacancy", "charge": 0}, "method": {"name": "r²SCAN supercell, relaxed in a fixed cell", "program": "dft", "known_error": "In 25 pure metals the vacancy's energy was 0.3 eV from the measured one on average and up to 1.1 eV off, and five vacancies other than O's in compounds with a gap were 0.2 to 1.1 eV too low; no alloy or metallic compound was checked, and of magnetic compounds only two oxides, whose O vacancies were 0.3 and 0.9 eV too high."}, "notes": ["It is in a supercell of 80 atoms that repeats every 10.8 Å.", "In the compound the chemical potential of In is at most its element's, and wherever it is lower, the vacancy costs less by as much.", "Only the neutral defect was calculated, though in a crystal with a gap a charged one may cost less.", "The remaining notes are on the crystal's structure and ground state.", "The gap in r²SCAN is typically 20 to 30% too narrow, by our tests."], "structure": {"cell": {"a": 5.418, "c": 14.408}, "sites": [["Sc", "6c", 0, 0, 0.1455], ["In", "6c", 0, 0, 0.3579], ["O", "18f", 0.0082, 0.3029, 0.7519]], "relaxed_in": "r²SCAN", "starting_structure": "a calculated one from the Open Quantum Materials Database"}, "values": {"formation_energy_with_its_atom_put_in_its_element_eV": 8.87, "the_same_with_no_atom_moved_eV": 10.53, "element_as": "tetragonal In (space group I4/mmm)", "change_of_net_moment_muB": 1.0}, "ground_state": {"method": "r²SCAN", "program": "dft", "energy_above_hull_meV_per_atom": 37, "magnetic_order": "none"}, "notes_on_the_results": {"notes": ["Relaxing moves the nearest atoms: 6 O by between 0.75 Å inwards and 0.22 Å outwards. That counts only the distance from the site, and the whole move is up to 1.95 Å. The distances that shorten by 0.4 Å or more, to under 3.6 Å, are 1 O–O from 3.36 to 1.34 Å, 1 O–Sc from 4.08 to 2.88 Å, 1 O–Sc from 5.02 to 3.15 Å, 1 In–O from 3.76 to 2.93 Å, 1 In–O from 4.12 to 3.13 Å, 1 O–O from 3.04 to 2.51 Å and 3 more, which may include new bonds.", "The crystal's gap in r²SCAN is 3.90 eV, and the vacancy leaves 1.0 electrons in it, about 0.4 eV above the valence band, and 1.0 electrons in it, about 0.7 eV above the valence band, and 1.0 empty states in it, about 2.1 eV above the valence band. Further filled levels lie up to about 0.2 eV above the valence band.", "A learned potential (PET-OMat) gave DFT its first guess. It also pushed the atoms around this vacancy to look for other minima, and the lowest that it reached in that way led DFT to a higher form. Six further starting structures for DFT had a new bond between two of the vacancy's anions, or one anion moved into the empty site. One of the second kind gave the lowest form. Also relaxed: the same site from a pushed guess, 0.06 eV higher (its largest move is O's 1.20 Å and its shortest new contact is O–O at 1.33 Å); the same site from a starting structure with bonded anions, 0.10 eV higher (its largest move is O's 2.08 Å, its shortest new contact is O–O at 1.34 Å and its highest filled level lies about 1.0 eV above the valence band); the same site from its first guess, 0.42 eV higher (its largest move is O's 0.25 Å); the same site from a starting structure with bonded anions, 0.91 eV higher; the same site from a starting structure with bonded anions, 1.13 eV higher."]}, "run_times": {"this_property": ["The learned potential PET-OMat, relaxations of a supercell with a vacancy (79 atoms, 1 defect position): 50 s on 16 vCPUs (Intel Xeon).", "r²SCAN relaxation in a fixed cell, 17 runs (9 k-points): from 26 s (79 atoms, 5 steps) to 2.7 min (79 atoms, spin-polarised, 13 steps) on 16 vCPUs, summing to 23 min.", "r²SCAN single point, 22 runs (79 atoms, spin-polarised): from 15 s (9 k-points) to 95 s (16 k-points) on 16 vCPUs, summing to 21 min.", "r²SCAN single point, 2 runs (10 atoms): 5 s (72 k-points) and 7 s (128 k-points) on 4 vCPUs (Intel Xeon).", "Together these used 12 vCPU-hours.", "Its runs, timed or not, include those on the perfect crystal, but not any shared ones behind its element's energy."]}}